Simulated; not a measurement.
{"formula": "Pt2AgGa2", "space_group": "P4/mbm", "property": "optical response and colour of a metal", "method": {"name": "r²SCAN", "program": "dft", "known_error": "In our tests on 21 metals, its reflectance near 633 nm missed the measured one by 4 percentage points in the median, but by 19 to 28 in copper, TiN and AuAl₂, and in an earlier test by 38 in VN."}, "notes": ["The spectrum is that of independent particles, without local fields or spin–orbit coupling. The free electrons' damping isn't calculated, but taken as 0.1 eV. The transitions between bands are smeared by 0.1 eV, and their lifetimes, which would smooth peaks and dips, are left out.", "A reflectance is a flat surface's at normal incidence, and the colour is that of its mirror reflection in daylight. They and ε are means over polarisations. The film is free-standing and has that mean ε, and the sunlight is AM1.5G. The sphere is far smaller than the wavelength, and a value for a range is a mean over photon energy. The dip is the lowest clear local minimum from 390 to 750 nm, and its place is only rough.", "r²SCAN puts the filled d bands of Ag too high, so any transitions from them begin too low, in a true metal by some tenths of an eV.", "The lowest plasmon is taken as the first energy at which ε₁ rises through zero with an ε₂ under 2, or under 5 if that zero is sharp. The strongest peak of energy loss can lie far higher. Over 8 eV ε₁ often grazes zero, so the plasmon can be many eV wide, and another zero could have counted. Its energy hasn't been tested against measurement."], "structure": {"cell": {"a": 7.471, "c": 2.821}, "sites": [["Pt", "4g", 0.144, 0.644, 0], ["Ag", "2a", 0, 0, 0], ["Ga", "4h", 0.3459, 0.8459, 0.5]], "relaxed_in": "r²SCAN", "starting_structure": "a calculated one from the Alexandria database"}, "values": {"unscreened_plasma_energy_of_free_electrons_eV": 5.44, "least_unscreened_plasma_energy_over_polarisations_eV": 4.95, "polarisation_of_plasmon_and_onset": "across c", "lowest_plasmon_eV": 14.06, "interband_onset_eV": null, "reflectance_percent": {"450 nm": 47, "550 nm": 52, "633 nm": 56, "650 nm": 56}, "permittivity_at_633_nm": {"ε1": -4.0, "ε2": 19}, "dip_in_reflectance": {"wavelength_nm": 470, "reflectance_percent": 47}, "interband_ε2": {"0.5 eV": 28, "0.75 eV": 25, "1 eV": 22, "1.25 eV": 24, "1.5 eV": 22, "2 eV": 18, "3 eV": 13, "5 eV": 6.9}, "plasmonic_quality_−ε1/ε2_at_633_nm": 0.21, "colour_CIELAB": {"L*": 77, "a*": 2, "b*": 5, "C*": 6}, "sunlight_absorbed_by_an_opaque_piece_percent": 42, "daylight_through_a_10_nm_film_percent": 30, "width_of_hyperbolic_range_eV": 0.0, "absorption_of_a_small_sphere_in_water_um2_per_um3": {"400 to 700 nm": 15, "700 to 1350 nm": 6.2}, "mean_interband_ε2_from_800_to_2500_nm": 24}, "ground_state": {"method": "r²SCAN", "program": "dft", "energy_above_hull_meV_per_atom": 54, "magnetic_order": "none"}, "notes_on_the_results": {"notes": ["The free electrons' plasma energy is 5.44 eV (5.7 across c and 5.0 along c). The plasmon is given for light polarised across c, where the crystal conducts best. That polarisation's ε₁ first rises through zero at 4.84 eV, but with an ε₂ of 6.0 that is too damped to count as a plasmon. The lowest zero that is sharp, or has little loss, is the plasmon at 14.06 eV.", "For light polarised across c, the ε₂ of the transitions between bands is already over 1 at 0.3 eV, the lowest energy that is looked at, so no onset is given. A clear window, in which it stays under 1 just above the plasmon, is looked for only where the plasmon lies under 5 eV.", "At 633 nm, by axis, ε is −8.9 + 22i across c and 5.7 + 12i along c. Depending on the polarisation, it reflects 64% across c and 40% along c, a contrast of 24 points.", "Between 0.5 and 5 eV, a small sphere of it in water absorbs with its most prominent peak at 1.01 eV, where its cross-section for each volume is 7.9 μm² per μm³ and ε is −3.4 + 5.9i for the polarisation that absorbs most. By 5 eV that cross-section has risen further, to 61. The sphere's plasmon needs ε₁ near −3.5 and a small ε₂.", "From 1.07 eV to 4.42 eV, ε₁ is negative for one polarisation and positive for another, and that is the widest of several such stretches. But to count as hyperbolic it has to be larger in size than ε₂ in both, and no such range is 0.05 eV wide. Within that stretch it comes nearest at 2.08 eV, where ε is −9.3 + 18i across c and 6.7 + 11i along c."]}, "run_times": {"this_property": ["r²SCAN single point with independent-particle optics (10 atoms, 352 k-points, 176-point k-mesh for the optics, 152 bands, k·p interpolation between the k-points): 97 s on 4 vCPUs (AMD EPYC)."]}}